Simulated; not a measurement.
{"formula": "Mg3ZnO4", "space_group": "Pmmm", "property": "band gap under pressure", "method": {"name": "r²SCAN, from cells of slightly less and more volume with the shape and atoms relaxed, at 0 K", "program": "dft", "known_error": "In our tests of r²SCAN on nine mostly stiff crystals without moments, the gap's dE/d ln V was on average 1.0 eV from the measured one and its dE/dP 7 meV per GPa, though a soft crystal's error per GPa can be many times that."}, "notes": ["The remaining notes are on the crystal's structure and ground state.", "The gap in r²SCAN is typically 20 to 30% too narrow, by our tests."], "values": {"gap_slope_with_pressure_meV_per_GPa": 38.1, "gap_slope_with_log_volume_eV": -6.58, "least_direct_gap_slope_with_log_volume_eV": -7.87, "hydrostatic_bulk_modulus_GPa": 173}, "structure": {"cell": {"a": 2.988, "b": 4.219, "c": 5.968}, "sites": [["Mg", "1a", 0, 0, 0], ["Mg", "2t", 0.5, 0.5, 0.2501], ["Zn", "1c", 0, 0, 0.5], ["O", "1e", 0, 0.5, 0], ["O", "1g", 0, 0.5, 0.5], ["O", "2s", 0.5, 0, 0.2447]], "relaxed_in": "r²SCAN", "starting_structure": "a calculated one from the Alexandria database"}, "ground_state": {"method": "r²SCAN", "program": "dft", "energy_above_hull_meV_per_atom": 23, "band_gap_eV": 3.76, "magnetic_order": "none"}, "notes_on_the_results": {"notes": ["With 2% less and more volume (steps of 0.02 in ln V), and the shape and atoms relaxed, the pressure changes by +3.60 and −3.31 GPa, which is a bulk modulus of 173 GPa. Each 1% of volume changes a by 0.33%, b by 0.33% and c by 0.33%.", "The r²SCAN gap changes by +133 meV when squeezed and by −130 meV when stretched, so dE/d ln V is −6.58 eV and dE/dP is 38.1 meV per GPa.", "The least direct gap changes by +159 meV when squeezed and by −156 meV when stretched, so its dE/d ln V is −7.87 eV and its dE/dP is 45.5 meV per GPa."]}, "run_times": {"this_property": ["r²SCAN relaxation in a fixed cell, 6 runs (8 atoms, 490 k-points): from 4 s (1 step) to 6 s (3 steps) on 16 vCPUs (AMD EPYC), summing to 32 s.", "r²SCAN single point with band energies, 3 runs (8 atoms): from 6 s (120 k-points, bands at 72 k-points) to 7 s (108 k-points, bands at 72 k-points) on 4 vCPUs (AMD EPYC), summing to 20 s.", "Together these used 9.9 vCPU-minutes."]}}